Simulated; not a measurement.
{"material": "amorphous Hf₂Ta₂O₉ on GaN", "family": "amorphous insulators on GaN and silicon carbide", "design": {"channel": "GaN", "host": "Hf", "guest": "Ta", "share": 0.5, "nitrogen": 0}, "what": "one periodic stack of amorphous Hf₂Ta₂O₉ and GaN(0001), with two interfaces", "formula": "Ga120Hf16Ta16H18N120O81", "method": "Quenched from the melt with the learned potential PET-MAD, and partly relaxed in r²SCAN with the channel's inner planes held. The barriers use this stack's line-up, HSE06 edges for the channel, and dielectric-dependent PBE0 edges for the vibrating glass. The channel is two mirrored halves, whose backs are capped with hydrogen and face each other across a gap.", "check_against_measurements": {"summary": "Barriers for holes were compared with 18 photoemission values from three groups, mostly of simple oxides on GaN. A change of insulator within one group's values was 0.63 eV off, against 1.03 eV for predicting no change, but among the metal oxides alone it was hardly better than predicting no change. Barriers for electrons failed the same check (1.6 eV off, no better than no change), and oxynitrides, the interface's own dipole and the other properties are unchecked.", "properties": {"barrier for holes": {"bar": "missed, with an error in a change of 0.63 eV, where 0.5 was allowed and predicting no change gives 1.03", "least_change_taken_as_resolved": "0.65 eV"}}, "failed": {"barrier for electrons": "an error in a change of 1.63 eV, against a bar of 0.50 and 1.60 for predicting no change"}}, "known_limit": "Against 12 measured cases on GaN and SiC, ten of this method's conduction edges were within about 0.8 eV, as often high as low. MgO's was about 3 eV too low, and that of an oxide of Al and Ti 1.5 eV too high. So a change in the barrier for electrons between insulators was no better than predicting none.", "caveats": ["By our own rule, a cell is partly crystallised if its cations' strongest Bragg peak is over half a perfect crystal's. Glassy ones have 0.15 to 0.4 of it, and some lie between.", "The hybrid's gaps of these glasses can miss those of real films by about 2 eV either way. Silica's is 9.9 eV against a measured 8.9 (Afanas'ev and Stesmans, 2000), and MgO's barriers on GaN are 2.3 eV for holes and 0.1 for electrons, against a measured 1.2 and 2.8 (Supardan and colleagues, 2019)."], "against_photoemission": "This very pair wasn't compared. In the check's HfO₂ on GaN, the barrier for holes is 0.31 eV above the median of 2 series of measurements (whose values span 1.3 eV). In the check's Ta₂O₅ on GaN, the insulator's conduction edge over the channel's valence edge is 0.78 eV above one group's measured value, and the barrier for holes is 0.44 eV above one group's measured value. This design may miss by another amount.", "quench_ps": 13.8, "partly_crystallised": false, "strongest_bragg_peak_of_the_cations": 0.481, "barriers_ev": {"electrons": 1.124, "holes": 1.598}, "r2scan_gap_at_one_k_point_ev": 2.127, "largest_force_left_ev_angstrom": 0.12, "structure_from_learned_potential": {"lattice_angstrom": [[9.567, 5.524, 0.0], [-9.567, 5.524, 0.0], [0.0, 0.0, 46.084]], "sites_fractional": [["Ga", 0.002, 0.5042, 0.608], ["Ga", 0.1694, 0.8399, 0.6074], ["Ga", 0.0015, 0.007, 0.6074], ["Ga", 0.1691, 0.3378, 0.6073], ["Ga", 0.3335, 0.6766, 0.608], ["Ga", 0.3396, 0.1738, 0.6086], ["Ga", 0.5038, 0.506, 0.6097], ["Ga", 0.6679, 0.8389, 0.6069], ["Ga", 0.5024, 0.0068, 0.6079], ["Ga", 0.6708, 0.3407, 0.609], ["Ga", 0.8322, 0.6739, 0.6135], ["Ga", 0.8374, 0.1729, 0.6072], ["N", 0.1668, 0.6715, 0.5944], ["N", 0.3364, 0.0065, 0.5942], ["N", 0.1723, 0.1715, 0.5947], ["N", 0.3368, 0.5085, 0.5956], ["N", 0.5007, 0.84, 0.594], ["N", 0.5049, 0.3419, 0.5949], ["N", 0.67, 0.6721, 0.5954], ["N", 0.8334, 0.005, 0.5936], ["N", 0.6687, 0.1734, 0.5946], ["N", 0.8351, 0.51, 0.5962], ["N", 0.9992, 0.8354, 0.5961], ["N", 0.0033, 0.3375, 0.5937], ["Ga", 0.1667, 0.667, 0.5522], ["Ga", 0.334, 0.001, 0.5522], ["Ga", 0.1677, 0.167, 0.5524], ["Ga", 0.3345, 0.5015, 0.5528], ["Ga", 0.5001, 0.8342, 0.552], ["Ga", 0.5009, 0.3347, 0.5527], ["Ga", 0.6679, 0.6669, 0.553], ["Ga", 0.8331, 0.0006, 0.5519], ["Ga", 0.6668, 0.1676, 0.5524], ["Ga", 0.8332, 0.5021, 0.5534], ["Ga", 0.9987, 0.8322, 0.5532], ["Ga", 0.0003, 0.3337, 0.552], ["N", 0.0, 0.5, 0.5386], ["N", 0.1667, 0.8333, 0.5386], ["N", 0.0, 0.0, 0.5386], ["N", 0.1667, 0.3333, 0.5386], ["N", 0.3333, 0.6667, 0.5386], ["N", 0.3333, 0.1667, 0.5386], ["N", 0.5, 0.5, 0.5386], ["N", 0.6667, 0.8333, 0.5386], ["N", 0.5, 0.0, 0.5386], ["N", 0.6667, 0.3333, 0.5386], ["N", 0.8333, 0.6667, 0.5386], ["N", 0.8333, 0.1667, 0.5386], ["Ga", 0.0, 0.5, 0.4961], ["Ga", 0.1667, 0.8333, 0.4961], ["Ga", 0.0, 0.0, 0.4961], ["Ga", 0.1667, 0.3333, 0.4961], ["Ga", 0.3333, 0.6667, 0.4961], ["Ga", 0.3333, 0.1667, 0.4961], ["Ga", 0.5, 0.5, 0.4961], ["Ga", 0.6667, 0.8333, 0.4961], ["Ga", 0.5, 0.0, 0.4961], ["Ga", 0.6667, 0.3333, 0.4961], ["Ga", 0.8333, 0.6667, 0.4961], ["Ga", 0.8333, 0.1667, 0.4961], ["N", 0.1667, 0.6667, 0.4822], ["N", 0.3333, 1.0, 0.4822], ["N", 0.1667, 0.1667, 0.4822], ["N", 0.3333, 0.5, 0.4822], ["N", 0.5, 0.8333, 0.4822], ["N", 0.5, 0.3333, 0.4822], ["N", 0.6667, 0.6667, 0.4822], ["N", 0.8333, 1.0, 0.4822], ["N", 0.6667, 0.1667, 0.4822], ["N", 0.8333, 0.5, 0.4822], ["N", 0.0, 0.8333, 0.4822], ["N", 1.0, 0.3333, 0.4822], ["Ga", 0.1667, 0.6667, 0.4398], ["Ga", 0.3333, 1.0, 0.4398], ["Ga", 0.1667, 0.1667, 0.4398], ["Ga", 0.3333, 0.5, 0.4398], ["Ga", 0.5, 0.8333, 0.4398], ["Ga", 0.5, 0.3333, 0.4398], ["Ga", 0.6667, 0.6667, 0.4398], ["Ga", 0.8333, 1.0, 0.4398], ["Ga", 0.6667, 0.1667, 0.4398], ["Ga", 0.8333, 0.5, 0.4398], ["Ga", 0.0, 0.8333, 0.4398], ["Ga", 1.0, 0.3333, 0.4398], ["N", 0.0, 0.5, 0.4259], ["N", 0.1667, 0.8333, 0.4259], ["N", 0.0, 0.0, 0.4259], ["N", 0.1667, 0.3333, 0.4259], ["N", 0.3333, 0.6667, 0.4259], ["N", 0.3333, 0.1667, 0.4259], ["N", 0.5, 0.5, 0.4259], ["N", 0.6667, 0.8333, 0.4259], ["N", 0.5, 0.0, 0.4259], ["N", 0.6667, 0.3333, 0.4259], ["N", 0.8333, 0.6667, 0.4259], ["N", 0.8333, 0.1667, 0.4259], ["Ga", 0.0, 0.5, 0.3834], ["Ga", 0.1667, 0.8333, 0.3834], ["Ga", 0.0, 0.0, 0.3834], ["Ga", 0.1667, 0.3333, 0.3834], ["Ga", 0.3333, 0.6667, 0.3834], ["Ga", 0.3333, 0.1667, 0.3834], ["Ga", 0.5, 0.5, 0.3834], ["Ga", 0.6667, 0.8333, 0.3834], ["Ga", 0.5, 0.0, 0.3834], ["Ga", 0.6667, 0.3333, 0.3834], ["Ga", 0.8333, 0.6667, 0.3834], ["Ga", 0.8333, 0.1667, 0.3834], ["N", 0.1667, 0.6667, 0.3695], ["N", 0.3333, 1.0, 0.3695], ["N", 0.1667, 0.1667, 0.3695], ["N", 0.3333, 0.5, 0.3695], ["N", 0.5, 0.8333, 0.3695], ["N", 0.5, 0.3333, 0.3695], ["N", 0.6667, 0.6667, 0.3695], ["N", 0.8333, 1.0, 0.3695], ["N", 0.6667, 0.1667, 0.3695], ["N", 0.8333, 0.5, 0.3695], ["N", 0.0, 0.8333, 0.3695], ["N", 1.0, 0.3333, 0.3695], ["H", 0.3333, 1.0, 0.3474], ["H", 0.1667, 0.1667, 0.3474], ["H", 0.3333, 0.5, 0.3474], ["H", 0.5, 0.8333, 0.3474], ["H", 0.6667, 0.6667, 0.3474], ["H", 0.6667, 0.1667, 0.3474], ["H", 0.8333, 0.5, 0.3474], ["H", 0.0, 0.8333, 0.3474], ["H", 1.0, 0.3333, 0.3474], ["Ga", 0.9964, 0.498, 0.0008], ["Ga", 0.1649, 0.832, 0.0016], ["Ga", 0.9942, 0.9982, 0.0015], ["Ga", 0.1621, 0.3304, 0.9994], ["Ga", 0.3306, 0.6663, 0.9997], ["Ga", 0.3302, 0.1688, 0.9995], ["Ga", 0.4931, 0.4983, 0.9987], ["Ga", 0.6606, 0.8324, 0.0012], ["Ga", 0.4968, 0.0018, 0.9984], ["Ga", 0.6642, 0.3321, 0.9987], ["Ga", 0.8268, 0.6665, 0.0014], ["Ga", 0.8299, 0.1655, 0.9996], ["N", 0.1639, 0.664, 0.0143], ["N", 0.3304, 0.0016, 0.0134], ["N", 0.1627, 0.164, 0.0141], ["N", 0.3282, 0.4991, 0.0138], ["N", 0.4954, 0.8356, 0.0138], ["N", 0.4991, 0.3351, 0.0132], ["N", 0.6596, 0.6638, 0.0142], ["N", 0.827, 0.9991, 0.0147], ["N", 0.6619, 0.1653, 0.0135], ["N", 0.8286, 0.4991, 0.0138], ["N", 0.9974, 0.8314, 0.0145], ["N", 0.9978, 0.3325, 0.0139], ["Ga", 0.1667, 0.6659, 0.0564], ["Ga", 0.3337, 0.0008, 0.056], ["Ga", 0.1666, 0.1666, 0.0562], ["Ga", 0.3328, 0.4999, 0.0559], ["Ga", 0.4993, 0.8341, 0.0561], ["Ga", 0.5005, 0.3341, 0.0557], ["Ga", 0.6652, 0.6658, 0.0564], ["Ga", 0.8324, 0.0003, 0.0566], ["Ga", 0.6659, 0.1663, 0.0558], ["Ga", 0.8323, 0.4993, 0.0562], ["Ga", 0.9999, 0.8331, 0.0567], ["Ga", 0.0001, 0.333, 0.0561], ["N", 0.0, 0.5, 0.0702], ["N", 0.1667, 0.8333, 0.0702], ["N", 0.0, 0.0, 0.0702], ["N", 0.1667, 0.3333, 0.0702], ["N", 0.3333, 0.6667, 0.0702], ["N", 0.3333, 0.1667, 0.0702], ["N", 0.5, 0.5, 0.0702], ["N", 0.6667, 0.8333, 0.0702], ["N", 0.5, 0.0, 0.0702], ["N", 0.6667, 0.3333, 0.0702], ["N", 0.8333, 0.6667, 0.0702], ["N", 0.8333, 0.1667, 0.0702], ["Ga", 0.0, 0.5, 0.1127], ["Ga", 0.1667, 0.8333, 0.1127], ["Ga", 0.0, 0.0, 0.1127], ["Ga", 0.1667, 0.3333, 0.1127], ["Ga", 0.3333, 0.6667, 0.1127], ["Ga", 0.3333, 0.1667, 0.1127], ["Ga", 0.5, 0.5, 0.1127], ["Ga", 0.6667, 0.8333, 0.1127], ["Ga", 0.5, 0.0, 0.1127], ["Ga", 0.6667, 0.3333, 0.1127], ["Ga", 0.8333, 0.6667, 0.1127], ["Ga", 0.8333, 0.1667, 0.1127], ["N", 0.1667, 0.6667, 0.1266], ["N", 0.3333, 1.0, 0.1266], ["N", 0.1667, 0.1667, 0.1266], ["N", 0.3333, 0.5, 0.1266], ["N", 0.5, 0.8333, 0.1266], ["N", 0.5, 0.3333, 0.1266], ["N", 0.6667, 0.6667, 0.1266], ["N", 0.8333, 1.0, 0.1266], ["N", 0.6667, 0.1667, 0.1266], ["N", 0.8333, 0.5, 0.1266], ["N", 0.0, 0.8333, 0.1266], ["N", 1.0, 0.3333, 0.1266], ["Ga", 0.1667, 0.6667, 0.1691], ["Ga", 0.3333, 1.0, 0.1691], ["Ga", 0.1667, 0.1667, 0.1691], ["Ga", 0.3333, 0.5, 0.1691], ["Ga", 0.5, 0.8333, 0.1691], ["Ga", 0.5, 0.3333, 0.1691], ["Ga", 0.6667, 0.6667, 0.1691], ["Ga", 0.8333, 1.0, 0.1691], ["Ga", 0.6667, 0.1667, 0.1691], ["Ga", 0.8333, 0.5, 0.1691], ["Ga", 0.0, 0.8333, 0.1691], ["Ga", 1.0, 0.3333, 0.1691], ["N", 0.0, 0.5, 0.183], ["N", 0.1667, 0.8333, 0.183], ["N", 0.0, 0.0, 0.183], ["N", 0.1667, 0.3333, 0.183], ["N", 0.3333, 0.6667, 0.183], ["N", 0.3333, 0.1667, 0.183], ["N", 0.5, 0.5, 0.183], ["N", 0.6667, 0.8333, 0.183], ["N", 0.5, 0.0, 0.183], ["N", 0.6667, 0.3333, 0.183], ["N", 0.8333, 0.6667, 0.183], ["N", 0.8333, 0.1667, 0.183], ["Ga", 0.0, 0.5, 0.2254], ["Ga", 0.1667, 0.8333, 0.2254], ["Ga", 0.0, 0.0, 0.2254], ["Ga", 0.1667, 0.3333, 0.2254], ["Ga", 0.3333, 0.6667, 0.2254], ["Ga", 0.3333, 0.1667, 0.2254], ["Ga", 0.5, 0.5, 0.2254], ["Ga", 0.6667, 0.8333, 0.2254], ["Ga", 0.5, 0.0, 0.2254], ["Ga", 0.6667, 0.3333, 0.2254], ["Ga", 0.8333, 0.6667, 0.2254], ["Ga", 0.8333, 0.1667, 0.2254], ["N", 0.1667, 0.6667, 0.2393], ["N", 0.3333, 1.0, 0.2393], ["N", 0.1667, 0.1667, 0.2393], ["N", 0.3333, 0.5, 0.2393], ["N", 0.5, 0.8333, 0.2393], ["N", 0.5, 0.3333, 0.2393], ["N", 0.6667, 0.6667, 0.2393], ["N", 0.8333, 1.0, 0.2393], ["N", 0.6667, 0.1667, 0.2393], ["N", 0.8333, 0.5, 0.2393], ["N", 0.0, 0.8333, 0.2393], ["N", 1.0, 0.3333, 0.2393], ["H", 0.3333, 1.0, 0.2615], ["H", 0.1667, 0.1667, 0.2615], ["H", 0.3333, 0.5, 0.2615], ["H", 0.5, 0.8333, 0.2615], ["H", 0.6667, 0.6667, 0.2615], ["H", 0.6667, 0.1667, 0.2615], ["H", 0.8333, 0.5, 0.2615], ["H", 0.0, 0.8333, 0.2615], ["H", 1.0, 0.3333, 0.2615], ["O", 0.3774, 0.0258, 0.6947], ["Ta", 0.8128, 0.8458, 0.9374], ["O", 0.5099, 0.0144, 0.6493], ["Ta", 0.174, 0.3493, 0.6861], ["O", 0.3708, 0.2074, 0.7445], ["Hf", 0.8655, 0.3557, 0.6745], ["O", 0.7646, 0.6763, 0.8129], ["O", 0.4416, 0.7014, 0.8262], ["O", 0.3283, 0.0467, 0.7998], ["O", 0.8509, 0.4143, 0.8581], ["O", 0.8739, 0.512, 0.7003], ["O", 0.8842, 0.7315, 0.71], ["Ta", 0.2449, 0.6196, 0.8184], ["O", 0.1434, 0.4583, 0.7973], ["O", 0.1783, 0.3315, 0.6468], ["O", 0.3306, 0.0136, 0.9136], ["Ta", 0.481, 0.6557, 0.9316], ["Ta", 0.3189, 0.8478, 0.6746], ["O", 0.4558, 0.8102, 0.753], ["O", 0.2063, 0.857, 0.6468], ["O", 0.7529, 0.3044, 0.7573], ["O", 0.159, 0.1595, 0.9073], ["O", 0.4449, 0.7823, 0.9099], ["O", 0.533, 0.983, 0.8583], ["O", 0.8271, 0.1739, 0.6472], ["O", 0.0999, 0.9623, 0.6945], ["O", 0.1756, 0.3139, 0.9603], ["O", 0.1903, 0.8923, 0.7432], ["Hf", 0.5039, 0.1907, 0.9318], ["O", 0.347, 0.713, 0.6487], ["O", 0.8207, 0.1342, 0.8613], ["O", 0.7162, 0.9609, 0.8032], ["O", 0.9986, 0.3165, 0.6973], ["O", 0.4729, 0.0066, 0.9578], ["O", 0.8858, 0.5223, 0.9105], ["Hf", 0.1474, 0.9683, 0.894], ["O", 0.4904, 0.9555, 0.8059], ["O", 0.1647, 0.8075, 0.9614], ["O", 0.7226, 0.0187, 0.7454], ["O", 0.9764, 0.3128, 0.9062], ["O", 0.5635, 0.3364, 0.7027], ["Hf", 0.9088, 0.879, 0.6778], ["O", 0.7294, 0.7996, 0.7571], ["O", 0.0034, 0.9969, 0.8656], ["O", 0.222, 0.2301, 0.7038], ["O", 0.7878, 0.9443, 0.698], ["O", 0.5248, 0.2156, 0.8523], ["Ta", 0.4079, 0.0448, 0.8357], ["O", 0.3536, 0.2014, 0.9597], ["Ta", 0.7749, 0.5696, 0.7835], ["Ta", 0.7167, 0.2302, 0.8606], ["Ta", 0.0164, 0.676, 0.7262], ["O", 0.7148, 0.8319, 0.8529], ["O", 0.5063, 0.8492, 0.6943], ["O", 0.9366, 0.6964, 0.7619], ["O", 0.6826, 0.3352, 0.65], ["O", 0.8182, 0.6889, 0.6548], ["O", 0.393, 0.192, 0.6472], ["Hf", 0.7083, 0.5572, 0.6966], ["O", 0.8347, 0.1888, 0.9608], ["O", 0.3431, 0.4905, 0.912], ["O", 0.9608, 0.7359, 0.8554], ["O", 0.5176, 0.0978, 0.7562], ["Hf", 0.6792, 0.114, 0.7813], ["O", 0.8815, 0.4983, 0.7994], ["O", 0.1415, 0.747, 0.9052], ["O", 0.9044, 0.1959, 0.7789], ["O", 0.6675, 0.319, 0.9582], ["O", 0.9566, 0.9454, 0.8065], ["Hf", 0.8775, 0.996, 0.7724], ["O", 0.4522, 0.3123, 0.9114], ["Hf", 0.998, 0.5985, 0.8745], ["O", 0.6445, 0.8384, 0.6468], ["O", 0.8232, 0.9886, 0.9134], ["Hf", 0.3462, 0.9159, 0.7706], ["Hf", 0.961, 0.141, 0.8912], ["O", 0.6735, 0.2226, 0.9038], ["Ta", 0.5933, 0.8832, 0.8348], ["O", 0.4618, 0.4977, 0.9588], ["Hf", 0.9849, 0.6756, 0.9398], ["Ta", 0.5171, 0.1905, 0.674], ["Ta", 0.6121, 0.8328, 0.7328], ["Hf", 0.8466, 0.329, 0.9346], ["O", 0.5902, 0.3862, 0.7856], ["O", 0.3106, 0.5303, 0.6941], ["O", 0.1769, 0.7321, 0.7002], ["Ta", 0.1933, 0.0661, 0.7272], ["O", 0.606, 0.6707, 0.7046], ["O", 0.0401, 0.5357, 0.7439], ["O", 0.0486, 0.0569, 0.7483], ["O", 0.6455, 0.8045, 0.9612], ["O", 0.6517, 0.697, 0.9143], ["O", 0.9766, 0.0052, 0.6457], ["Hf", 0.4829, 0.6622, 0.6707], ["Ta", 0.8848, 0.8427, 0.84], ["O", 0.948, 0.9691, 0.9633], ["O", 0.6865, 0.5116, 0.741], ["Ta", 0.568, 0.3015, 0.7495], ["O", 0.2233, 0.7449, 0.7969], ["O", 0.9768, 0.5042, 0.9606], ["Ta", 0.307, 0.3232, 0.9328], ["O", 0.2449, 0.9628, 0.8571], ["O", 0.3511, 0.6925, 0.9597], ["O", 0.7063, 0.2107, 0.8184], ["O", 0.8303, 0.684, 0.9608], ["O", 0.9654, 0.8317, 0.9152], ["Hf", 0.9554, 0.3988, 0.7759], ["O", 0.1561, 0.5954, 0.853], ["Hf", 0.3312, 0.8414, 0.9334], ["O", 0.9961, 0.4825, 0.6467], ["O", 0.6777, 0.1732, 0.6915], ["O", 0.515, 0.5269, 0.6497], ["Hf", 0.689, 0.0131, 0.6719]]}, "structure_after_r2scan": {"lattice_angstrom": [[9.567, 5.524, 0.0], [-9.567, 5.524, 0.0], [0.0, 0.0, 46.084]], "sites_fractional": [["Ga", 0.0021, 0.5003, 0.6084], ["Ga", 0.1696, 0.8365, 0.6073], ["Ga", 0.0012, 0.0031, 0.608], ["Ga", 0.1687, 0.3343, 0.6073], ["Ga", 0.3334, 0.6717, 0.6081], ["Ga", 0.3394, 0.1701, 0.6087], ["Ga", 0.5036, 0.5019, 0.6095], ["Ga", 0.6673, 0.8342, 0.6071], ["Ga", 0.5021, 0.0028, 0.6078], ["Ga", 0.6709, 0.3371, 0.6095], ["Ga", 0.8322, 0.669, 0.613], ["Ga", 0.837, 0.1687, 0.6075], ["N", 0.167, 0.6677, 0.5945], ["N", 0.3367, 0.0034, 0.5942], ["N", 0.1718, 0.1679, 0.5949], ["N", 0.3366, 0.5047, 0.5956], ["N", 0.5005, 0.8363, 0.5942], ["N", 0.5051, 0.3379, 0.5951], ["N", 0.6699, 0.6682, 0.5953], ["N", 0.8334, 0.0011, 0.5939], ["N", 0.6688, 0.1702, 0.5949], ["N", 0.8352, 0.5054, 0.5963], ["N", 0.9994, 0.8323, 0.5961], ["N", 0.0028, 0.3338, 0.5939], ["Ga", 0.1666, 0.6665, 0.5523], ["Ga", 0.334, 0.0008, 0.5522], ["Ga", 0.1676, 0.1665, 0.5525], ["Ga", 0.3343, 0.501, 0.5528], ["Ga", 0.5, 0.8339, 0.5521], ["Ga", 0.501, 0.3342, 0.5528], ["Ga", 0.6678, 0.6665, 0.5529], ["Ga", 0.8333, 0.0002, 0.5521], ["Ga", 0.6668, 0.1674, 0.5525], ["Ga", 0.8333, 0.5015, 0.5534], ["Ga", 0.9988, 0.832, 0.5532], ["Ga", 0.0002, 0.3333, 0.5521], ["N", 0.0, 0.5, 0.5386], ["N", 0.1667, 0.8333, 0.5386], ["N", 0.0, 0.0, 0.5386], ["N", 0.1667, 0.3333, 0.5386], ["N", 0.3333, 0.6667, 0.5386], ["N", 0.3333, 0.1667, 0.5386], ["N", 0.5, 0.5, 0.5386], ["N", 0.6667, 0.8333, 0.5386], ["N", 0.5, 0.0, 0.5386], ["N", 0.6667, 0.3333, 0.5386], ["N", 0.8333, 0.6667, 0.5386], ["N", 0.8333, 0.1667, 0.5386], ["Ga", 0.0, 0.5, 0.4961], ["Ga", 0.1667, 0.8333, 0.4961], ["Ga", 0.0, 0.0, 0.4961], ["Ga", 0.1667, 0.3333, 0.4961], ["Ga", 0.3333, 0.6667, 0.4961], ["Ga", 0.3333, 0.1667, 0.4961], ["Ga", 0.5, 0.5, 0.4961], ["Ga", 0.6667, 0.8333, 0.4961], ["Ga", 0.5, 0.0, 0.4961], ["Ga", 0.6667, 0.3333, 0.4961], ["Ga", 0.8333, 0.6667, 0.4961], ["Ga", 0.8333, 0.1667, 0.4961], ["N", 0.1667, 0.6667, 0.4822], ["N", 0.3333, 1.0, 0.4822], ["N", 0.1667, 0.1667, 0.4822], ["N", 0.3333, 0.5, 0.4822], ["N", 0.5, 0.8333, 0.4822], ["N", 0.5, 0.3333, 0.4822], ["N", 0.6667, 0.6667, 0.4822], ["N", 0.8333, 1.0, 0.4822], ["N", 0.6667, 0.1667, 0.4822], ["N", 0.8333, 0.5, 0.4822], ["N", 0.0, 0.8333, 0.4822], ["N", 1.0, 0.3333, 0.4822], ["Ga", 0.1667, 0.6667, 0.4398], ["Ga", 0.3333, 1.0, 0.4398], ["Ga", 0.1667, 0.1667, 0.4398], ["Ga", 0.3333, 0.5, 0.4398], ["Ga", 0.5, 0.8333, 0.4398], ["Ga", 0.5, 0.3333, 0.4398], ["Ga", 0.6667, 0.6667, 0.4398], ["Ga", 0.8333, 1.0, 0.4398], ["Ga", 0.6667, 0.1667, 0.4398], ["Ga", 0.8333, 0.5, 0.4398], ["Ga", 0.0, 0.8333, 0.4398], ["Ga", 1.0, 0.3333, 0.4398], ["N", 0.0, 0.5, 0.4259], ["N", 0.1667, 0.8333, 0.4259], ["N", 0.0, 0.0, 0.4259], ["N", 0.1667, 0.3333, 0.4259], ["N", 0.3333, 0.6667, 0.4259], ["N", 0.3333, 0.1667, 0.4259], ["N", 0.5, 0.5, 0.4259], ["N", 0.6667, 0.8333, 0.4259], ["N", 0.5, 0.0, 0.4259], ["N", 0.6667, 0.3333, 0.4259], ["N", 0.8333, 0.6667, 0.4259], ["N", 0.8333, 0.1667, 0.4259], ["Ga", 0.0, 0.5, 0.3834], ["Ga", 0.1667, 0.8333, 0.3834], ["Ga", 0.0, 0.0, 0.3834], ["Ga", 0.1667, 0.3333, 0.3834], ["Ga", 0.3333, 0.6667, 0.3834], ["Ga", 0.3333, 0.1667, 0.3834], ["Ga", 0.5, 0.5, 0.3834], ["Ga", 0.6667, 0.8333, 0.3834], ["Ga", 0.5, 0.0, 0.3834], ["Ga", 0.6667, 0.3333, 0.3834], ["Ga", 0.8333, 0.6667, 0.3834], ["Ga", 0.8333, 0.1667, 0.3834], ["N", 0.1667, 0.6667, 0.3695], ["N", 0.3333, 1.0, 0.3695], ["N", 0.1667, 0.1667, 0.3695], ["N", 0.3333, 0.5, 0.3695], ["N", 0.5, 0.8333, 0.3695], ["N", 0.5, 0.3333, 0.3695], ["N", 0.6667, 0.6667, 0.3695], ["N", 0.8333, 1.0, 0.3695], ["N", 0.6667, 0.1667, 0.3695], ["N", 0.8333, 0.5, 0.3695], ["N", 0.0, 0.8333, 0.3695], ["N", 1.0, 0.3333, 0.3695], ["H", 0.3333, 1.0, 0.3474], ["H", 0.1667, 0.1667, 0.3474], ["H", 0.3333, 0.5, 0.3474], ["H", 0.5, 0.8333, 0.3474], ["H", 0.6667, 0.6667, 0.3474], ["H", 0.6667, 0.1667, 0.3474], ["H", 0.8333, 0.5, 0.3474], ["H", 0.0, 0.8333, 0.3474], ["H", 1.0, 0.3333, 0.3474], ["Ga", 0.9984, 0.4962, 0.0012], ["Ga", 0.1664, 0.8301, 0.0015], ["Ga", 0.9952, 0.9966, 0.0016], ["Ga", 0.1647, 0.3286, 0.9993], ["Ga", 0.3325, 0.6642, 0.0], ["Ga", 0.3321, 0.1668, 0.9996], ["Ga", 0.4952, 0.4967, 0.999], ["Ga", 0.6628, 0.8309, 0.001], ["Ga", 0.4988, 0.9998, 0.9987], ["Ga", 0.6662, 0.3303, 0.9986], ["Ga", 0.8292, 0.665, 0.0014], ["Ga", 0.8315, 0.1638, 0.0002], ["N", 0.1659, 0.6627, 0.0144], ["N", 0.3321, 0.9996, 0.0133], ["N", 0.1645, 0.1622, 0.014], ["N", 0.3301, 0.4972, 0.0139], ["N", 0.4976, 0.8338, 0.0137], ["N", 0.5009, 0.3333, 0.0132], ["N", 0.662, 0.6628, 0.0141], ["N", 0.8282, 0.9971, 0.0148], ["N", 0.6635, 0.1641, 0.0137], ["N", 0.8304, 0.4975, 0.0138], ["N", 0.9995, 0.8301, 0.0145], ["N", 0.0004, 0.331, 0.014], ["Ga", 0.1669, 0.6658, 0.0565], ["Ga", 0.3338, 0.0006, 0.0559], ["Ga", 0.1668, 0.1664, 0.0562], ["Ga", 0.3329, 0.4996, 0.056], ["Ga", 0.4997, 0.834, 0.0561], ["Ga", 0.5008, 0.3339, 0.0557], ["Ga", 0.6656, 0.6657, 0.0563], ["Ga", 0.8323, 0.9999, 0.0566], ["Ga", 0.666, 0.1662, 0.0559], ["Ga", 0.8324, 0.4992, 0.0562], ["Ga", 0.0001, 0.833, 0.0566], ["Ga", 0.0006, 0.3329, 0.0562], ["N", 0.0, 0.5, 0.0702], ["N", 0.1667, 0.8333, 0.0702], ["N", 0.0, 0.0, 0.0702], ["N", 0.1667, 0.3333, 0.0702], ["N", 0.3333, 0.6667, 0.0702], ["N", 0.3333, 0.1667, 0.0702], ["N", 0.5, 0.5, 0.0702], ["N", 0.6667, 0.8333, 0.0702], ["N", 0.5, 0.0, 0.0702], ["N", 0.6667, 0.3333, 0.0702], ["N", 0.8333, 0.6667, 0.0702], ["N", 0.8333, 0.1667, 0.0702], ["Ga", 0.0, 0.5, 0.1127], ["Ga", 0.1667, 0.8333, 0.1127], ["Ga", 0.0, 0.0, 0.1127], ["Ga", 0.1667, 0.3333, 0.1127], ["Ga", 0.3333, 0.6667, 0.1127], ["Ga", 0.3333, 0.1667, 0.1127], ["Ga", 0.5, 0.5, 0.1127], ["Ga", 0.6667, 0.8333, 0.1127], ["Ga", 0.5, 0.0, 0.1127], ["Ga", 0.6667, 0.3333, 0.1127], ["Ga", 0.8333, 0.6667, 0.1127], ["Ga", 0.8333, 0.1667, 0.1127], ["N", 0.1667, 0.6667, 0.1266], ["N", 0.3333, 1.0, 0.1266], ["N", 0.1667, 0.1667, 0.1266], ["N", 0.3333, 0.5, 0.1266], ["N", 0.5, 0.8333, 0.1266], ["N", 0.5, 0.3333, 0.1266], ["N", 0.6667, 0.6667, 0.1266], ["N", 0.8333, 1.0, 0.1266], ["N", 0.6667, 0.1667, 0.1266], ["N", 0.8333, 0.5, 0.1266], ["N", 0.0, 0.8333, 0.1266], ["N", 1.0, 0.3333, 0.1266], ["Ga", 0.1667, 0.6667, 0.1691], ["Ga", 0.3333, 1.0, 0.1691], ["Ga", 0.1667, 0.1667, 0.1691], ["Ga", 0.3333, 0.5, 0.1691], ["Ga", 0.5, 0.8333, 0.1691], ["Ga", 0.5, 0.3333, 0.1691], ["Ga", 0.6667, 0.6667, 0.1691], ["Ga", 0.8333, 1.0, 0.1691], ["Ga", 0.6667, 0.1667, 0.1691], ["Ga", 0.8333, 0.5, 0.1691], ["Ga", 0.0, 0.8333, 0.1691], ["Ga", 1.0, 0.3333, 0.1691], ["N", 0.0, 0.5, 0.183], ["N", 0.1667, 0.8333, 0.183], ["N", 0.0, 0.0, 0.183], ["N", 0.1667, 0.3333, 0.183], ["N", 0.3333, 0.6667, 0.183], ["N", 0.3333, 0.1667, 0.183], ["N", 0.5, 0.5, 0.183], ["N", 0.6667, 0.8333, 0.183], ["N", 0.5, 0.0, 0.183], ["N", 0.6667, 0.3333, 0.183], ["N", 0.8333, 0.6667, 0.183], ["N", 0.8333, 0.1667, 0.183], ["Ga", 0.0, 0.5, 0.2254], ["Ga", 0.1667, 0.8333, 0.2254], ["Ga", 0.0, 0.0, 0.2254], ["Ga", 0.1667, 0.3333, 0.2254], ["Ga", 0.3333, 0.6667, 0.2254], ["Ga", 0.3333, 0.1667, 0.2254], ["Ga", 0.5, 0.5, 0.2254], ["Ga", 0.6667, 0.8333, 0.2254], ["Ga", 0.5, 0.0, 0.2254], ["Ga", 0.6667, 0.3333, 0.2254], ["Ga", 0.8333, 0.6667, 0.2254], ["Ga", 0.8333, 0.1667, 0.2254], ["N", 0.1667, 0.6667, 0.2393], ["N", 0.3333, 1.0, 0.2393], ["N", 0.1667, 0.1667, 0.2393], ["N", 0.3333, 0.5, 0.2393], ["N", 0.5, 0.8333, 0.2393], ["N", 0.5, 0.3333, 0.2393], ["N", 0.6667, 0.6667, 0.2393], ["N", 0.8333, 1.0, 0.2393], ["N", 0.6667, 0.1667, 0.2393], ["N", 0.8333, 0.5, 0.2393], ["N", 0.0, 0.8333, 0.2393], ["N", 1.0, 0.3333, 0.2393], ["H", 0.3333, 1.0, 0.2615], ["H", 0.1667, 0.1667, 0.2615], ["H", 0.3333, 0.5, 0.2615], ["H", 0.5, 0.8333, 0.2615], ["H", 0.6667, 0.6667, 0.2615], ["H", 0.6667, 0.1667, 0.2615], ["H", 0.8333, 0.5, 0.2615], ["H", 0.0, 0.8333, 0.2615], ["H", 1.0, 0.3333, 0.2615], ["O", 0.3755, 0.0154, 0.6952], ["Ta", 0.8167, 0.8389, 0.9372], ["O", 0.5106, 0.0065, 0.6494], ["Ta", 0.1742, 0.3361, 0.686], ["O", 0.369, 0.182, 0.745], ["Hf", 0.8676, 0.3452, 0.6747], ["O", 0.7732, 0.6553, 0.8132], ["O", 0.4411, 0.6742, 0.8246], ["O", 0.3365, 0.0306, 0.8003], ["O", 0.8512, 0.4026, 0.8576], ["O", 0.8716, 0.4979, 0.7005], ["O", 0.8794, 0.7162, 0.7104], ["Ta", 0.2451, 0.5988, 0.8171], ["O", 0.1444, 0.4404, 0.7952], ["O", 0.1758, 0.3246, 0.6468], ["O", 0.3328, 0.0061, 0.9138], ["Ta", 0.4838, 0.6463, 0.9318], ["Ta", 0.3197, 0.8375, 0.6741], ["O", 0.4564, 0.7913, 0.753], ["O", 0.2084, 0.8488, 0.6464], ["O", 0.7551, 0.2874, 0.7566], ["O", 0.1651, 0.1495, 0.9069], ["O", 0.4472, 0.7735, 0.9103], ["O", 0.5377, 0.9568, 0.8579], ["O", 0.8268, 0.1634, 0.6475], ["O", 0.0972, 0.9354, 0.6942], ["O", 0.1804, 0.3078, 0.9604], ["O", 0.1879, 0.8708, 0.743], ["Hf", 0.5077, 0.184, 0.9316], ["O", 0.347, 0.7011, 0.6489], ["O", 0.8316, 0.131, 0.8609], ["O", 0.7234, 0.9489, 0.8033], ["O", 0.0012, 0.3072, 0.6983], ["O", 0.4757, 0.9995, 0.9581], ["O", 0.8948, 0.5124, 0.9101], ["Hf", 0.1519, 0.951, 0.8926], ["O", 0.4911, 0.9289, 0.8051], ["O", 0.1664, 0.799, 0.9614], ["O", 0.7234, 0.0026, 0.7454], ["O", 0.9831, 0.3003, 0.9071], ["O", 0.5592, 0.3193, 0.7034], ["Hf", 0.9066, 0.8631, 0.6774], ["O", 0.7289, 0.7833, 0.7578], ["O", 0.0098, 0.9839, 0.8647], ["O", 0.2182, 0.2109, 0.7031], ["O", 0.7885, 0.9319, 0.698], ["O", 0.5233, 0.1924, 0.8565], ["Ta", 0.4215, 0.0286, 0.836], ["O", 0.3556, 0.193, 0.9597], ["Ta", 0.7781, 0.5488, 0.7833], ["Ta", 0.7213, 0.2182, 0.8615], ["Ta", 0.022, 0.6738, 0.726], ["O", 0.7193, 0.8143, 0.8518], ["O", 0.5064, 0.8388, 0.6943], ["O", 0.9368, 0.6816, 0.7621], ["O", 0.6828, 0.3286, 0.6506], ["O", 0.8183, 0.6777, 0.6544], ["O", 0.392, 0.1823, 0.6474], ["Hf", 0.708, 0.5399, 0.6971], ["O", 0.8378, 0.1818, 0.9614], ["O", 0.3448, 0.4809, 0.9124], ["O", 0.9692, 0.7258, 0.8563], ["O", 0.521, 0.0801, 0.7566], ["Hf", 0.6828, 0.0988, 0.7817], ["O", 0.8873, 0.4767, 0.798], ["O", 0.1456, 0.7389, 0.9048], ["O", 0.9055, 0.1804, 0.7788], ["O", 0.6707, 0.3115, 0.9582], ["O", 0.9604, 0.9296, 0.8056], ["Hf", 0.8795, 0.9794, 0.7718], ["O", 0.4603, 0.31, 0.9122], ["Hf", 0.0051, 0.5854, 0.874], ["O", 0.645, 0.828, 0.6471], ["O", 0.8308, 0.982, 0.9126], ["Hf", 0.3465, 0.8997, 0.771], ["Hf", 0.9701, 0.1323, 0.8904], ["O", 0.6798, 0.2116, 0.9043], ["Ta", 0.5911, 0.8567, 0.8331], ["O", 0.4661, 0.4934, 0.9593], ["Hf", 0.9882, 0.6673, 0.9394], ["Ta", 0.5165, 0.1778, 0.6736], ["Ta", 0.6131, 0.8168, 0.7328], ["Hf", 0.8527, 0.3205, 0.9347], ["O", 0.5917, 0.3648, 0.7854], ["O", 0.3128, 0.5144, 0.695], ["O", 0.1792, 0.7192, 0.699], ["Ta", 0.1954, 0.0496, 0.7256], ["O", 0.6062, 0.6574, 0.7048], ["O", 0.0469, 0.5327, 0.7428], ["O", 0.0509, 0.0361, 0.7476], ["O", 0.6499, 0.8003, 0.961], ["O", 0.6553, 0.6879, 0.9148], ["O", 0.9777, 0.9959, 0.6466], ["Hf", 0.4822, 0.6498, 0.6711], ["Ta", 0.8906, 0.8283, 0.8393], ["O", 0.9471, 0.9626, 0.9636], ["O", 0.6857, 0.4939, 0.7413], ["Ta", 0.5687, 0.2816, 0.7492], ["O", 0.2243, 0.7285, 0.797], ["O", 0.9785, 0.4969, 0.961], ["Ta", 0.3066, 0.311, 0.9323], ["O", 0.2567, 0.9412, 0.8568], ["O", 0.3535, 0.6852, 0.96], ["O", 0.683, 0.1823, 0.8195], ["O", 0.8356, 0.6783, 0.9607], ["O", 0.9722, 0.826, 0.9157], ["Hf", 0.9622, 0.3844, 0.7727], ["O", 0.1576, 0.5737, 0.8521], ["Hf", 0.3355, 0.8341, 0.9337], ["O", 0.996, 0.4745, 0.647], ["O", 0.6781, 0.1624, 0.6917], ["O", 0.5115, 0.5158, 0.6495], ["Hf", 0.6897, 0.0015, 0.6724]]}, "definitions": "The barrier for holes is the channel's valence edge less the insulator's, and that for electrons is the insulator's conduction edge less the channel's. By our own rule, the glass's valence edge passes over one filled level for every 20 anions, which in oxides usually puts it 0.2 to 0.7 eV under the highest, and with nitrogen can put it further. Its conduction edge passes over up to as many empty levels that are spread over fewer than ten atoms.", "run_times": ["r²SCAN and HSE06 on the channel's crystal (4 atoms): 11 s on 16 vCPUs (Intel Xeon).", "melt, quench and vibrations of the glass with PET-MAD, 6 runs (104 atoms): 1,534 to 1,599 s each on 4 vCPUs (AMD EPYC).", "r²SCAN relaxation of the glass in the DFT code, 6 runs (104 atoms): 231 to 659 s each on 16 vCPUs (AMD EPYC, Intel Xeon).", "levels of the glass in the DFT code, once with HSE06 and twice with dielectric-dependent PBE0, 6 runs (104 atoms): 315 to 992 s each on 16 vCPUs (AMD EPYC, Intel Xeon).", "melt and quench of the insulator on the channel with PET-MAD, 10 runs (281 atoms): 698 to 1,864 s each on 16 vCPUs (AMD EPYC, Intel Xeon).", "r²SCAN relaxation of the stack in the DFT code, 10 runs (371 atoms): 415 to 706 s each on 16 vCPUs (AMD EPYC, Intel Xeon)."]}